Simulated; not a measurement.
{"formula": "K4PbSi2Se6", "space_group": "C2", "property": "orbital make-up of the electronic states", "method": {"name": "r²SCAN+rVV10, with Löwdin's projections of the states", "program": "our DFT code", "known_error": "In our tests on 61 crystals, our DFT code and VASP agreed within 0.05 eV on a centre and 1 point on a share nine times in ten, but another choice of orbitals often changes a share by 10 to 60% of itself, and typically moves a centre by 0.1 eV, or by 0.3 for an early metal's d and 0.7 for a metal's p."}, "notes": ["Our DFT code projects the states on free atoms' orbitals, made orthogonal by Löwdin's method, and our own script averages over energy, so counts and shares are approximate.", "A shell's centre is the mean energy of the middle 80% of its filled states, over all its element's atoms, and its marks are the means around their 10% and 90% points. Its count includes its share of the bonds, so a formally empty shell has one too.", "Energies are from the valence-band top, and states are counted down to −17 eV. A shell may have gaps between its marks, so its centre is a mean and needn't be a level. Weight in a distant band can pull a mark far out, and the centre too.", "The shares of the highest filled and the lowest empty state are means over any states that are degenerate with them. Those within 0.3 eV can differ, since a flatter band nearby can outweigh that state.", "The rest of the states lies in shells that aren't named, such as most elements' outer s, or in no orbital, as between the atoms. At the lowest empty state it is so large that the named shells are a poor description. Most metals' empty p shells aren't projected on, so their neighbours' counts and shares take in part of that weight.", "These states are calculated without spin–orbit coupling, which would split Pb 6p and Se 4p.", "The remaining notes are on the crystal's structure and ground state.", "The gap in r²SCAN+rVV10 is typically 20 to 30% too narrow, by our tests.", "With spin–orbit coupling a gap in r²SCAN+rVV10 is usually too narrow, so it needn't be nearer the real one than the gap without."], "structure": {"cell": {"a": 7.379, "b": 12.668, "c": 8.493, "beta": 106.64}, "sites": [["K", "2a", 0, 0, 0], ["K", "2a", 0, 0.3093, 0], ["K", "2a", 0, 0.6723, 0], ["K", "2b", 0, 0.1578, 0.5], ["Pb", "2b", 0, 0.8287, 0.5], ["Si", "4c", 0.0469, 0.4924, 0.6441], ["Se", "4c", 0.2114, 0.6465, 0.7255], ["Se", "4c", 0.2163, 0.4843, 0.2649], ["Se", "4c", 0.2374, 0.3481, 0.7295]], "relaxed_in": "r²SCAN+rVV10", "starting_structure": "a calculated one from the Open Quantum Materials Database"}, "values": {"filled_shells": {"K 3p": {"electrons_per_atom": 6.0, "centre_eV": -13.42, "lower_mark_eV": -13.7, "upper_mark_eV": -12.8}, "Pb 6s": {"electrons_per_atom": 2.0, "centre_eV": -7.02, "lower_mark_eV": -8.5, "upper_mark_eV": -1.4}, "Pb 6p": {"electrons_per_atom": 1.6, "centre_eV": null, "lower_mark_eV": null, "upper_mark_eV": -1.4}, "Si 3p": {"electrons_per_atom": 2.4, "centre_eV": null, "lower_mark_eV": null, "upper_mark_eV": -1.9}, "Se 4p": {"electrons_per_atom": 4.8, "centre_eV": -1.81, "lower_mark_eV": -4.5, "upper_mark_eV": -0.6}}, "shares_within_0.3_eV_of_the_valence_band_top_percent": {"Se 4p": 80, "Pb 6s": 9, "Si 3p": 3, "the rest": 7}, "shares_within_0.3_eV_of_the_conduction_band_bottom_percent": {"Pb 6p": 36, "Se 4p": 20, "Si 3p": 7, "the rest": 37}, "shares_of_the_highest_filled_state_percent": {"Se 4p": 80, "Pb 6s": 7, "Si 3p": 3, "the rest": 10}, "shares_of_the_lowest_empty_state_percent": {"Pb 6p": 23, "Se 4p": 18, "the rest": 58}}, "ground_state": {"method": "r²SCAN+rVV10", "program": "our DFT code", "energy_above_hull_meV_per_atom": 0, "magnetic_order": "none"}, "notes_on_the_results": {"notes": ["Part of Pb 6p lies far down, among the s bands, which pull its lower mark down to −10.3 eV, and can pull its centre too, which comes out at −2.93 eV, so neither is given as a value.", "Part of Si 3p lies far down, among the s bands, which pull its lower mark down to −12.3 eV, and can pull its centre too, which comes out at −4.99 eV, so neither is given as a value.", "The highest energy at which K 3p holds most of the states is −12.76 eV, with no empty range between that and the next filled states."]}, "run_times": {"this_property": ["Our DFT code, r²SCAN+rVV10 single point with density of states (13 atoms, 48 k-points, 567-point k-mesh for the density of states): 41 s on 16 vCPUs (AMD EPYC)."]}}